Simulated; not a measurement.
{"formula": "BiTaO4", "space_group": "Pnna", "property": "the electronic and static permittivities, Born charges and optical vibrations at Γ", "method": {"name": "the dielectric response, starting from the crystal as relaxed in HSEsol", "program": "our DFT code", "run_in": "HSEsol", "as_run": ["Our DFT code calculated the response to a field and the vibrations at Γ by perturbation theory in HSEsol, for the relaxed crystal. The force constants come from a coarser k-mesh than usual, and are corrected by the change that r²SCAN shows between the two."], "by_quantity": ["birefringence: HSEsol, of the electrons alone, at long wavelengths; in size", "refractive index: HSEsol, of the electrons alone, at long wavelengths"], "in_general": "Perturbation theory gives the electronic permittivity and, except in most magnets, the Born charges. Where it can't take the ground state's functional, another stands in. Harmonic vibrations give the ions' part. Against measurements, r²SCAN's electronic permittivity was typically 5% off (HSE06's 2%), at worst 31% high or 66% low, and the top frequency 3%. Across 120 crystals, r²SCAN's static permittivity was typically 4% off below 20, and 21% above. Our DFT code gives the electrons' response and force constants. A repeat uses VASP. Our own scripts take slopes where runs give only forces or Berry phases, impose symmetry and sum rules, find the modes, and apply Gonze and Lee's formulas."}, "notes": ["Our DFT code calculated the response to a field and the vibrations at Γ by perturbation theory in HSEsol, for the relaxed crystal. The force constants come from a coarser k-mesh than usual, and are corrected by the change that r²SCAN shows between the two."], "structure": {"cell": {"a": 5.604, "b": 11.702, "c": 4.942}, "sites": [["Bi", "4c", 0.25, 0, 0.2212], ["Ta", "4d", 0.634, 0.25, 0.25], ["O", "8e", 0.0839, 0.0976, 0.9137], ["O", "8e", 0.1446, 0.6954, 0.0072]], "relaxed_in": "HSEsol", "starting_structure": "a measured one from the Crystallography Open Database"}, "values": {"electronic_permittivity": 5.06, "static_permittivity": 51.9, "refractive_index": 2.25, "birefringence": 0.06, "lowest_optical_vibration_at_Γ_in_cm⁻¹": 32, "highest_vibration_at_Γ_without_the_longitudinal_shift_in_cm⁻¹": 930, "highest_vibration_at_Γ_with_the_longitudinal_shift_in_cm⁻¹": 930}, "notes_on_the_results": {"notes": ["Electronic permittivity ε∞, with the ions held: 5.07 along a, 5.19 along b and 4.92 along c, with a mean of 5.06. Well below the gap and above the vibrations, the mean gives a refractive index of 2.250, and the birefringence is 0.060.", "Born charges in e, as means over directions: Bi +4.40 (principal values +3.89, +4.19 and +5.13), Ta +7.51, O1 −2.88 (principal values −4.63, −2.92 and −1.09), O2 −3.07 (principal values −5.52, −2.32 and −1.38).", "Static permittivity, with the ions free and the cell held: 28.6 along a, 97.3 along b and 29.7 along c, with a mean of 51.9. Of the 46.8 that the ions add to the mean, 15.1 comes from the vibration at 102 cm⁻¹ (kinetic energy 48% O, 32% Bi and 20% Ta) and 10.2 from that at 32 cm⁻¹ (69% Bi and 30% O). The polar vibrations' mean frequency, weighted by what each adds and taken over inverse squares, is 62 cm⁻¹.", "Optical vibrations at Γ, without the longitudinal shift, run from 32 to 930 cm⁻¹, and number 69. The lowest one's kinetic energy is 69% Bi and 30% O, and the highest one's 100% O. With the field that a long polar wave brings, the polar vibrations reach 792 cm⁻¹ at most, so the highest frequency is still the 930 of one that isn't polar."]}, "run_times": {"this_calculation": ["Our DFT code, HSEsol DFPT Γ-point phonons with their ground state (24 atoms, 18 k-points): 30 min on 16 vCPUs (Intel Xeon).", "Our DFT code, r²SCAN DFPT Γ-point phonons with their ground state, 2 runs (24 atoms): 2.4 min (18 k-points) and 5.1 min (36 k-points) on 16 vCPUs (AMD EPYC).", "Our DFT code, HSEsol single point (24 atoms, 8 k-points): 40 s on 16 vCPUs (Intel Xeon).", "Our DFT code, HSEsol DFPT permittivity and Born charges with their ground state (24 atoms, 8 k-points): 22 min on 16 vCPUs (Intel Xeon).", "Our DFT code, HSEsol DFPT permittivity and Born charges with their ground state (24 atoms, 32 k-points): 18 min on 32 vCPUs (AMD EPYC).", "Our DFT code, r²SCAN DFPT permittivity and Born charges with their ground state (24 atoms, 8 k-points): 2.9 min on 4 vCPUs (Intel Xeon).", "Our DFT code, r²SCAN DFPT permittivity and Born charges with their ground state (24 atoms, 36 k-points, 144-point k-mesh for the field's response in a reduced basis): 3.9 min on 16 vCPUs (Intel Xeon).", "Together these used 27 vCPU-hours."]}}